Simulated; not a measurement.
{"formula": "W3CoB3", "space_group": "Cmcm", "property": "plasma frequency and Fermi velocity", "method": {"name": "r²SCAN", "program": "The DFT code and BoltzTraP2 26.3.1", "known_error": "In our tests on 28 metals, its plasma frequencies missed the measured ones by 13% in the median and were mostly too high, most of all in the magnets Fe and FeSn, at 1.7 and 2.6 times the measured."}, "notes": ["BoltzTraP2 interpolated the bands from 1730 irreducible k-points. The sums over the Fermi surface are at 300 K, without spin–orbit coupling. The plasma frequency is Drude's, unscreened. All electrons are taken to have one mean free path λ, which isn't calculated. Correlations that make electrons heavier are left out."], "caution": "Some of these results are doubtful; see the notes after them.", "values": {"plasma_frequency_eV": 3.06, "rms_fermi_velocity_1e5_m_per_s": 3.05, "resistivity_times_mean_free_path_1e-16_ohm_m2": 18.0, "lowest_plasma_frequency_eV": 2.66, "highest_plasma_frequency_eV": 3.41, "resistivity_times_mean_free_path_along_best_axis_1e-16_ohm_m2": 14.3, "resistivity_times_mean_free_path_along_worst_axis_1e-16_ohm_m2": 25.5}, "structure": {"cell": {"a": 3.167, "b": 8.412, "c": 10.727}, "sites": [["W", "4c", 0, 0.0013, 0.25], ["W", "8f", 0, 0.2885, 0.1064], ["Co", "4a", 0, 0, 0], ["B", "4c", 0, 0.7083, 0.25], ["B", "8f", 0, 0.4153, 0.6023]], "relaxed_in": "r²SCAN", "starting_structure": "a measured one from the Crystallography Open Database"}, "ground_state": {"method": "r²SCAN", "program": "dft", "energy_above_hull_meV_per_atom": 0, "magnetic_order": "none"}, "notes_on_the_results": {"notes": ["The plasma frequency is 3.41 eV along c, 3.07 along a and 2.66 along b, with a root mean square of 3.06.", "The resistivity times λ is 14.3 × 10⁻¹⁶ Ω m² along c, 17.4 along a and 25.5 along b, with a harmonic mean of 18.0.", "These figures aren't quite converged: between the two densest k-meshes that were used, the lowest, the middle and the highest plasma frequency differ by 0.09, 0.07 and 0.17 eV, and their root mean square by 4%.", "A check of the slopes at some points suggests that the interpolation makes the plasma frequency about 4% too low."]}, "run_times": {"this_property": ["r²SCAN single point with band energies, 8 runs (14 atoms, 324 k-points): from 9 s (bands at 96 k-points) to 35 s (bands at 865 k-points) on 16 vCPUs (AMD EPYC), summing to 2.8 min.", "BoltzTraP2, band interpolation and Boltzmann transport, 4 runs (14 atoms): from 4 s (10 bands, 620 irreducible k-points) to 24 s (10 bands, 1,730 irreducible k-points) on 4 vCPUs (AMD EPYC), summing to 40 s.", "Together these used 47 vCPU-minutes."]}}